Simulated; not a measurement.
{"material": "amorphous Fe₃₀Co₂₇Cr₂₇Nb₁₆", "nominal_atomic_percent": {"Co": 27.0, "Cr": 27.0, "Fe": 30.0, "Nb": 16.0}, "how_its_cells_were_made": "The learned potential PET-OMat-S 1.0 cooled 4 melts of about 100 atoms (starting temperature 1600 to 1800 K) at 12 to 43 K/ps, with its pressure corrected to DFT's, to 45% of their starting temperature, and then to 300 K in a few ps. VASP, in r²SCAN at one k-point, with collinear spin from a ferromagnetic start, then relaxed each glass's atoms and volume at 0 K. So fast a quench leaves more disorder than a real glass has, and the composition may really crystallise or unmix.", "cell": "Number 3 of 4. One cell's values scatter about the glass's.", "atoms_in_the_cell": {"Co": 26, "Cr": 26, "Fe": 29, "Nb": 16}, "structure": {"method": "A learned potential's quench, relaxed in r²SCAN by VASP.", "cubic_cell_side_angstrom": 10.835, "positions_angstrom": {"Co": [[3.89, 0.66, 0.13], [0.74, 3.2, 1.58], [2.49, 2.65, 10.54], [10.74, 0.74, 7.98], [5.65, 5.54, 4.1], [2.95, 10.13, 2.29], [5.14, 1.07, 2.34], [8.53, 1.82, 8.79], [1.15, 0.36, 0.78], [9.68, 7.79, 8.36], [1.18, 4.7, 10.56], [10.73, 6.69, 6.61], [2.04, 7.99, 3.33], [1.52, 4.67, 6.54], [2.27, 5.49, 8.73], [6.99, 7.87, 7.87], [7.94, 3.21, 6.8], [6.27, 5.58, 8.56], [8.3, 7.31, 1.12], [0.23, 8.32, 4.85], [4.11, 7.18, 8.63], [7.32, 0.68, 3.19], [10.54, 7.05, 10.77], [3.2, 5.8, 3.11], [8.3, 5.85, 7.04], [5.25, 6.3, 6.61]], "Cr": [[6.47, 1.21, 7.67], [9.49, 4.81, 0.76], [7.95, 8.95, 10.12], [1.74, 3.72, 3.94], [9.82, 9.32, 1.21], [5.27, 9.82, 3.93], [4.41, 4.73, 10.09], [0.44, 9.96, 3.0], [0.19, 0.04, 5.21], [5.22, 9.72, 1.06], [4.76, 8.61, 6.51], [4.04, 7.88, 2.0], [8.3, 10.15, 8.27], [1.02, 5.78, 1.93], [9.92, 4.45, 3.1], [9.11, 2.23, 4.36], [8.27, 6.53, 9.67], [10.62, 5.32, 8.63], [3.03, 4.17, 1.46], [5.76, 3.93, 6.37], [1.06, 5.98, 4.43], [3.98, 4.37, 7.77], [1.65, 2.93, 8.19], [10.07, 4.42, 5.58], [2.97, 6.45, 0.24], [3.36, 2.68, 6.06]], "Fe": [[0.77, 2.34, 5.8], [8.02, 2.75, 0.17], [10.14, 3.12, 7.53], [5.22, 5.45, 1.77], [6.92, 4.93, 0.19], [2.08, 0.61, 6.95], [0.75, 1.64, 3.28], [2.53, 9.37, 5.22], [1.31, 8.38, 1.09], [1.34, 7.52, 9.07], [3.56, 5.11, 5.31], [6.75, 9.92, 6.21], [10.24, 7.34, 2.65], [5.06, 2.85, 0.68], [6.44, 7.82, 2.52], [4.2, 7.41, 4.48], [9.08, 8.68, 6.3], [9.29, 0.38, 10.5], [7.56, 9.86, 1.6], [7.7, 4.58, 4.85], [0.54, 9.22, 7.08], [9.29, 6.63, 4.71], [1.97, 0.59, 9.36], [2.82, 9.41, 7.89], [8.47, 4.23, 9.01], [4.42, 0.11, 6.46], [6.33, 3.27, 9.14], [7.79, 5.93, 2.82], [2.81, 1.76, 1.88]], "Nb": [[6.94, 7.46, 5.17], [2.42, 7.08, 6.6], [3.13, 9.15, 10.42], [8.75, 0.81, 6.32], [5.75, 7.38, 10.61], [10.69, 2.47, 10.18], [3.07, 0.83, 4.28], [6.08, 1.58, 5.05], [4.48, 3.28, 3.56], [8.64, 9.49, 3.85], [4.22, 1.81, 8.72], [0.1, 9.62, 9.64], [7.2, 3.32, 2.53], [5.46, 9.8, 8.82], [9.47, 1.31, 1.92], [6.65, 0.76, 10.55]]}}, "density": {"method": "The volume that VASP's r²SCAN gave after the learned potential's quench.", "known_error": "Against 31 measured amorphous metals it was 3% high on average, and its root-mean-square error in a change was 9%.", "g_per_cm3": 7.82}}